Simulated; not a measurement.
{"formula": "Hf3Si", "space_group": "I4/mmm", "property": "optical response and colour of a metal", "method": {"name": "r²SCAN", "program": "dft", "known_error": "In our tests on 21 metals, its reflectance near 633 nm missed the measured one by 4 percentage points in the median, but by 19 to 28 in copper, TiN and AuAl₂, and in an earlier test by 38 in VN."}, "notes": ["The spectrum is that of independent particles, without local fields or spin–orbit coupling. The free electrons' damping isn't calculated, but taken as 0.1 eV. The transitions between bands are smeared by 0.1 eV, and their lifetimes, which would smooth peaks and dips, are left out.", "A reflectance is a flat surface's at normal incidence, and the colour is that of its mirror reflection in daylight. They and ε are means over polarisations. The film is free-standing and has that mean ε, and the sunlight is AM1.5G. The sphere is far smaller than the wavelength, and a value for a range is a mean over photon energy. The dip is the lowest clear local minimum from 390 to 750 nm, and its place is only rough.", "The lowest plasmon is taken as the first energy at which ε₁ rises through zero with an ε₂ under 2, or under 5 if that zero is sharp. The strongest peak of energy loss can lie far higher. Over 8 eV ε₁ often grazes zero, so the plasmon can be many eV wide, and another zero could have counted. Its energy hasn't been tested against measurement."], "caution": "The crystal's structure or ground state is in some doubt; see the notes after the results.", "structure": {"cell": {"a": 4.135, "c": 9.158}, "sites": [["Hf", "2a", 0, 0, 0], ["Hf", "4d", 0, 0.5, 0.25], ["Si", "2b", 0, 0, 0.5]], "relaxed_in": "r²SCAN", "starting_structure": "a guess, made by putting other elements into a known structure and scaling its cell"}, "values": {"unscreened_plasma_energy_of_free_electrons_eV": 4.09, "least_unscreened_plasma_energy_over_polarisations_eV": 3.45, "polarisation_of_plasmon_and_onset": "across c", "lowest_plasmon_eV": 17.4, "interband_onset_eV": null, "reflectance_percent": {"450 nm": 50, "550 nm": 50, "633 nm": 54, "650 nm": 55}, "permittivity_at_633_nm": {"ε1": -0.9, "ε2": 20}, "dip_in_reflectance": {"wavelength_nm": 510, "reflectance_percent": 48}, "interband_ε2": {"0.5 eV": 50, "0.75 eV": 58, "1 eV": 51, "1.25 eV": 33, "1.5 eV": 26, "2 eV": 19, "3 eV": 18, "5 eV": 9.7}, "plasmonic_quality_−ε1/ε2_at_633_nm": 0.04, "colour_CIELAB": {"L*": 76, "a*": 4, "b*": 0, "C*": 4}, "sunlight_absorbed_by_an_opaque_piece_percent": 41, "daylight_through_a_10_nm_film_percent": 25, "width_of_hyperbolic_range_eV": 0.0, "absorption_of_a_small_sphere_in_water_um2_per_um3": {"400 to 700 nm": 13, "700 to 1350 nm": 4.8}, "mean_interband_ε2_from_800_to_2500_nm": 44}, "ground_state": {"method": "r²SCAN", "program": "dft", "energy_above_hull_meV_per_atom": 323, "magnetic_order": "none"}, "notes_on_the_results": {"notes": ["The free electrons' plasma energy is 4.09 eV (4.4 across c and 3.4 along c). The plasmon is given for light polarised across c, where the crystal conducts best. That polarisation's ε₁ first rises through zero at 1.75 eV, but with an ε₂ of 22 that is too damped to count as a plasmon. The lowest zero that is sharp, or has little loss, is the plasmon at 17.40 eV.", "Up to 8 eV, the mean ε₂ of the transitions between bands has a local peak of 59 at 0.8 eV. For light polarised across c, the ε₂ of the transitions between bands is already over 1 at 0.3 eV, the lowest energy that is looked at, so no onset is given. A clear window, in which it stays under 1 just above the plasmon, is looked for only where the plasmon lies under 5 eV.", "At 633 nm, by axis, ε is −1.6 + 22i across c and 0.52 + 16i along c. Depending on the polarisation, it reflects 57% across c and 49% along c, a contrast of 7 points by the unrounded values.", "The absorption of a small sphere of it in water has no strong, clear peak between 0.5 and 5 eV, but rises to 52 μm² per μm³ by 5 eV. The sphere's plasmon needs ε₁ near −3.5 and a small ε₂.", "From 2.82 eV to 3.48 eV, ε₁ is negative for one polarisation and positive for another, and that is the widest of several such stretches. But to count as hyperbolic it has to be larger in size than ε₂ in both, and no such range is 0.05 eV wide. Within that stretch it comes nearest at 2.87 eV, where ε is 2.3 + 17i across c and −3.8 + 27i along c.", "The remaining notes are on the crystal's structure and ground state.", "Another structure of this formula, one built by analogy with a form of Hf₃Ge, in space group P4_2/n, lies 284 meV per atom below the crystal."]}, "run_times": {"this_property": ["r²SCAN single point with independent-particle optics (4 atoms, 864 k-points, 39 empty bands): 3.4 min on 4 vCPUs (AMD EPYC)."]}}